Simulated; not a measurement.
{"formula": "BaAg2SnSe4", "space_group": "I222", "property": "lattice thermal conductivity", "of": {"temperature_K": 600}, "method": {"name": "the phonons' Boltzmann equation with three-phonon, four-phonon and isotope scattering, and wave-like tunnelling between branches, on forces from r²SCAN+rVV10", "program": "The DFT code, phono3py 4.13 and FourPhonon 1.3, with our own scripts for the force constants", "known_error": "In our tests near 300 K, some in PBEsol, crystals that were too anharmonic for this method or had imaginary modes came out at 0.3 to 4 times the measured value."}, "notes": ["Wavevectors q are in the reciprocal axes of the conventional cell.", "The values leave out spin–orbit coupling.", "The remaining notes are on the crystal's structure and ground state.", "r²SCAN+rVV10 puts Cu's and Ag's filled d levels too high, so such a compound's gap is typically 0.6 to 1.1 eV too narrow, and can close."], "caution": "Some of these results are doubtful; see the notes after them.", "structure": {"cell": {"a": 7.14, "b": 7.463, "c": 8.339}, "sites": [["Ag", "4i", 0, 0, 0.3208], ["Ba", "2b", 0.5, 0, 0], ["Sn", "2d", 0, 0.5, 0], ["Se", "8k", 0.205, 0.3019, 0.1738]], "relaxed_in": "r²SCAN+rVV10", "starting_structure": "a measured one from the Crystallography Open Database"}, "values": {"conductivity_W_per_m_K": null}, "measured": ["The measured thermal conductivity of the lattice is 0.5 W/(m K), at 300 K (Li et al., Materials Today Physics, 2019).", "Defects scatter too, so a real sample's value tends to lie below a perfect crystal's."], "ground_state": {"method": "r²SCAN+rVV10", "program": "dft", "energy_above_hull_meV_per_atom": 0, "magnetic_order": "none"}, "notes_on_the_results": {"notes": ["The conductivity isn't settled, since in displacements as large as thermal motion's at 600 K the cubic forces are 31.6% of the harmonic ones, and we trust force constants of the lattice at rest only up to 30%. The fitted force constants give no imaginary phonon.", "Its phonons' widths are on average 20.3% of their frequencies, counting none as over 100%, where we trust this perturbation theory only up to 8%. Without four-phonon scattering, whose calculated rates are unsure once they are so high, the mean width would be 7.2%. The solution itself came to 0.34 W/(m K), as a mean over directions. That and the figures below may be far off, and count as no values. In our tests, crystals that were too anharmonic mostly came out at 0.4 to 0.9 times their measured conductivities, but CuI at 4 times. The force constants were fitted to the forces in 178 randomly displaced supercells, with Born charges found by perturbation theory with r²SCAN.", "By direction, the solution came to 0.44 W/(m K) along a, 0.30 along b and 0.28 along c.", "The heat capacity is 1.48 MJ/(m³ K). In displacements as large as classical thermal motion's, the cubic forces are 32% of the harmonic ones. The strongest bonds set that figure, which says little of a loosely held atom. Over all the modes, most of which carry little heat, the phonons' widths are on average 20.3% of their frequencies, and would be 7.2% without four-phonon scattering. Four-phonon collisions make 37% of the scattering of those that carry the heat.", "Half of the heat is carried by phonons below 22 cm⁻¹, and nine tenths below 85, in a spectrum that reaches 249 and whose widest gap runs from 204 to 235. Half is carried by free paths of over 6.6 nm, in modes that hold 0.47% of the heat capacity. Half is carried by phonons that are faster than 1.4 km/s, and half by those that live longer than 3.9 ps. These medians follow whichever modes still carry the heat, so more scattering can raise them.", "By frequency, in steps of 20 cm⁻¹ from zero, the shares of the heat are 48, 27, 10, 3, 5 and 2%, with 4% above 120. By branch, counted from the lowest at each wavevector, the first 6 carry 28, 29, 18, 2, 4 and 2%, and the other 18 together 18%.", "These are the 8 modes with the largest shares of the heat on this mesh of 1,458 wavevectors, each with its number of equivalent wavevectors, its frequency, speed and lifetime, and their joint share: branch 3 at q = (1/9, 0, 0), ×2, 20 cm⁻¹, 3.7 km/s, 7.7 ps, 3.5%; branch 1 at q = (0, 0, 1/9), ×2, 6 cm⁻¹, 1.6 km/s, 47 ps, 3.0%; branch 3 at q = (1/9, 0, 1/9), ×4, 23 cm⁻¹, 3.4 km/s, 5.1 ps, 3.0%; branch 2 at q = (0, 0, 1/9), ×2, 7 cm⁻¹, 1.4 km/s, 48 ps, 2.6%; branch 2 at q = (1/9, 1/9, 1/9), ×8, 14 cm⁻¹, 1.5 km/s, 12 ps, 2.6%; branch 2 at q = (1/9, 1/9, 0), ×4, 11 cm⁻¹, 1.5 km/s, 19 ps, 2.5%; branch 3 at q = (0, 0, 1/9), ×2, 12 cm⁻¹, 2.7 km/s, 13 ps, 2.4%; branch 1 at q = (1/9, 0, 0), ×2, 8 cm⁻¹, 1.6 km/s, 27 ps, 2.2%. The modes nearest Γ also stand for the longer waves that the mesh misses, so their shares, and those of the lowest frequencies, depend on the mesh. The four-phonon rates are sampled at random, so the lifetime and share of a mode that is scattered mostly that way can be far off.", "It would be 38% higher without four-phonon scattering, the same with one isotope of each element, and the same by relaxation times. Tunnelling between modes gives 54% of it, or 0.18 W/(m K), which is left out of the shares of the heat above. Our own correction for the longest sound waves, which phono3py's mesh samples poorly, gives 7% of the conductivity. In grains of 100 nm, whose walls scatter every phonon, it is 0.32 W/(m K), or 94% as much. Of the heat in those grains, tunnelling aside, half is carried below 23 cm⁻¹ and nine tenths below 89, and the lowest three branches carry 71%. With the bulk crystal's tunnelling, the conductivity within such a grain is 0.42 W/(m K) along a, 0.28 along b and 0.26 along c. Tunnelling isn't calculated again for the mean values without four-phonon scattering, with one isotope of each element and in grains, but is held at 0.18 W/(m K).", "By the fitted force constants, the lowest optical mode at Γ is 35 cm⁻¹, with 37% of its kinetic energy on Ba, 36% on Ag and 27% on Se; and the lowest mode of the waves that double the cell, at q = (1/2, 1/2, 0), is 29 cm⁻¹, with 59% of its kinetic energy on Ag and 34% on Se. Under 40 cm⁻¹ the fit can be off by tens of cm⁻¹, and can hide a weak instability.", "At 600 K its phonons are strongly damped. Heat then also shifts their frequencies, which is left out, and can change the value by a third or more.", "A separate calculation of its harmonic spectrum, by frozen waves, found no imaginary mode at its own wavevectors."]}, "run_times": {"this_property": ["Drawing of randomly displaced supercells: 2 s on 4 vCPUs (AMD EPYC).", "r²SCAN+rVV10 single point, 182 runs: from 16 s (32 atoms, 16 k-points) to 90 s (24 atoms, 96 k-points) on 16 vCPUs, summing to 92 min.", "r²SCAN DFPT permittivity and Born charges with their ground state (8 atoms, 192 k-points, 8×8×8 k-mesh for the density and further k-points of its own for the field's response): 73 s on 16 vCPUs (AMD EPYC).", "phono3py and FourPhonon, phonon Boltzmann transport with three-phonon scattering and randomly sampled four-phonon processes, after a fit of force constants to given forces (8 atoms, 1,458 three-phonon q-points): 3.5 min on 16 vCPUs (Intel Xeon).", "Together these used 26 vCPU-hours."]}}